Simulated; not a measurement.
{"formula": "Cs2KCa2Cl7", "space_group": "I4/mmm", "property": "band gap", "method": {"name": "HSE06, without phonons or spin–orbit coupling, but for the values that name the coupling", "program": "dft"}, "notes": ["Coordinates of k are in the reciprocal axes of the conventional cell."], "values": {"band_gap_eV": 6.4, "gap_type": "indirect", "valence_top_at": "zone-boundary point k = (0.5, 0.5, 0)", "conduction_bottom_at": "Γ", "least_direct_gap_eV": 6.6, "least_direct_gap_at": "Γ", "band_gap_with_spin_orbit_eV": 6.39}, "structure": {"cell": {"a": 5.323, "c": 27.57}, "sites": [["Cs", "4e", 0, 0, 0.1817], ["K", "2a", 0, 0, 0], ["Ca", "4e", 0, 0, 0.4029], ["Cl", "2b", 0, 0, 0.5], ["Cl", "4e", 0, 0, 0.3053], ["Cl", "8g", 0, 0.5, 0.0919]], "relaxed_in": "r²SCAN+rVV10", "starting_structure": "a calculated one from the Alexandria database"}, "ground_state": {"method": "r²SCAN+rVV10", "program": "dft", "energy_above_hull_meV_per_atom": 42, "band_gap_eV": 5.66, "magnetic_order": "none"}, "notes_on_the_results": {"notes": ["The gap with spin–orbit coupling is HSE06's, less the 0.01 eV that the coupling takes from the gap in r²SCAN on this structure."], "on_the_method": {"known_error": "In our tests on 19 halides to which it gave over 6 eV, HSE06 was 2 eV narrower than the measured gap on average."}}, "run_times": {"this_property": ["HSE06 single point with band energies (12 atoms, 25 k-points, bands at 5 k-points): 13 s on 16 vCPUs (AMD EPYC).", "r²SCAN single point, 2 runs (12 atoms): 10 s (25 k-points) and 18 s (100 k-points) on 4 vCPUs (Intel Xeon).", "r²SCAN single point with band energies, 2 runs (12 atoms, 25 k-points): 16 s (bands at 19 k-points) and 22 s (bands at 30 k-points) on 4 vCPUs (Intel Xeon).", "r²SCAN+SOC single point with band energies (12 atoms, 25 k-points, with a search for the band edges over many further k-points): 6 s on 16 vCPUs (AMD EPYC).", "Together these used 9.5 vCPU-minutes.", "Of these, the runs added for a study of the band edges with spin–orbit coupling (methods run: r²SCAN, r²SCAN+SOC) used 6.0 vCPU-minutes.", "A calculation may also rest on runs that weren't added for it."]}}